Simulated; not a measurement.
{"formula": "NaLaSeS", "space_group": "R3m", "property": "refractive index and optical absorption", "method": {"name": "r²SCAN+rVV10 by independent particles, moved to HSE06's gap, without excitons, local fields, phonons or spin–orbit coupling", "program": "dft", "known_error": "In our tests on 54 crystals with direct gaps over 1.2 eV, it missed the refractive index measured below the gap by 3% on average, while Abbe numbers were about a quarter too high, and absorption near the edge was often only half the measured."}, "notes": ["r²SCAN+rVV10 misplaces the f levels of La, so the transitions from or to them are unreliable.", "The onsets share the error of HSE06's gap. In our tests on 150 semiconductors to which it gave 1 to 4 eV, HSE06 missed the measured gap by 0.3 eV on average, and was up to about 1 eV too narrow in ionic ones.", "Coordinates of k are in the reciprocal axes of the conventional cell.", "The remaining notes are on the crystal's structure and ground state.", "The gap in r²SCAN+rVV10 is typically 20 to 30% too narrow, by our tests."], "caution": "Some of these results are doubtful; see the notes after them.", "structure": {"cell": {"a": 4.279, "c": 20.08}, "sites": [["Na", "3a", 0, 0, 0], ["La", "3a", 0, 0, 0.4949], ["Se", "3a", 0, 0, 0.2469], ["S", "3a", 0, 0, 0.7532]], "relaxed_in": "r²SCAN+rVV10", "starting_structure": "a calculated one from the Alexandria database"}, "values": {"refractive_index_at_long_wavelengths": 2.29, "electronic_permittivity": 5.24, "refractive_index_at_589_nm": 2.43, "refractive_index_at_589_nm_by_polarisation": {"across c": 2.47, "along c": 2.33}, "birefringence_at_long_wavelengths": 0.12, "birefringence_at_589_nm": 0.147, "abbe_number": 12, "onset_of_direct_absorption_at_1_per_μm_eV": 3.61, "onset_above_band_gap_eV": 0.55, "onset_of_direct_absorption_at_10_per_μm_eV": 3.63, "direct_absorption_at_589_nm_per_μm": 0, "efficiency_of_an_ideal_solar_cell_0.5_μm_thick_by_direct_absorption_percent": 0.7}, "ground_state": {"method": "r²SCAN+rVV10", "program": "dft", "energy_above_hull_meV_per_atom": 4, "magnetic_order": "none"}, "notes_on_the_results": {"notes": ["Every transition is moved up by 0.49 eV, which makes the least direct gap 3.61 eV, as in HSE06. The band gap in HSE06 is 3.07 eV, and without phonons nothing is absorbed between the two.", "The transition across r²SCAN+rVV10's least direct gap, at the zone-boundary point k = (0, 0.5, 1), is allowed: its Kane energy 2|p|²/m is 3.25 eV, as a mean over polarisations (3.2 across c and 3.3 along c). That is summed over the 2 transitions within about 0.03 eV of the lowest.", "Up to 11 eV, the mean ε₂, smoothed by 0.1 eV, has peaks of 7.1 at 4.1 eV, 6.7 at 4.8 eV, 8.4 at 6.8 eV and 8.8 at 7.3 eV.", "Sunlight (AM1.5G) offers 1.5 mA/cm² above the band gap of 3.07 eV, of which a film 500 nm thick on a mirror, with no reflection at its front, absorbs 0.3 by direct transitions. With only the radiative loss of a perfect absorber with that gap, a film's efficiency would be 0.7%. With so indirect a gap a real film also absorbs with a phonon's help, as silicon does, and could be far more efficient.", "Spin–orbit coupling, which is left out, narrows the band gap by 0.07 eV, and may move the onsets by as much."]}, "run_times": {"this_property": ["HSE06 single point with band energies (4 atoms, 108 k-points, bands at 3 k-points): 10 s on 16 vCPUs (AMD EPYC).", "r²SCAN+rVV10 single point with independent-particle optics (4 atoms, 196 k-points, 53 bands, k·p interpolation between the k-points): 26 s on 4 vCPUs (Intel Xeon).", "r²SCAN+rVV10 single point with independent-particle optics (4 atoms, 196 k-points, 1 k-point for the optics, 22 empty bands): 18 s on 4 vCPUs (Intel Xeon).", "Together these used 5.6 vCPU-minutes."]}}